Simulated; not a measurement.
{"formula": "ZrNi15Sb4", "space_group": "P4/mmm", "property": "magnetic ground state among collinear orders", "method": {"name": "r²SCAN", "program": "dft", "known_error": "On metals of V to Ni other than oxides and halides in our tests, it told rightly whether a magnet has a net moment or is an antiferromagnet in 82 of 96, made strong magnets' net moments 14% too large on average, and gave moments to 13 of 22 that have no magnetic order. Its competing phases and elements may have used any of our builds. Put on one zero, their energies agreed within 0.13 meV per atom in nine of ten, but about one magnetic run in fifty ended in another state."}, "notes": ["The moments are spins alone, and a site's is that within a sphere whose radius is about 0.4 of its atom's shortest bond.", "A label such as Ni2 counts that element's sites, in the structure's order.", "The polarisation is averaged over about 0.1 eV.", "Moments that are too large can reverse the polarisation's sign, as they do in iron.", "The values leave out spin–orbit coupling.", "In our tests r²SCAN made most magnetic metals' net moments too large, a few by over half. A weak moment can be several times too large, and even a large one may not be real."], "caution": "Some of these results are doubtful; see the notes after them.", "values": {"magnetic_order": "ferromagnetic", "kind_of_order_is_decided_in_this_method": false, "net_moment_μB_per_formula_unit": 0.9, "magnetisation_T": 0.042, "site_moments_μB": {"Ni2": 0.13, "Ni3": 0.04, "Ni4": 0.07, "Ni6": 0.09}, "spin_polarisation_at_fermi_level_percent": 15, "list_of_orders": [{"order": "parallel spins", "energy_meV_per_magnetic_atom": 0}, {"order": "no moments", "energy_meV_per_magnetic_atom": 0.3}]}, "structure": {"cell": {"a": 3.704, "c": 18.417}, "sites": [["Zr", "1a", 0, 0, 0], ["Ni", "1c", 0.5, 0.5, 0], ["Ni", "2e", 0, 0.5, 0.5], ["Ni", "2h", 0.5, 0.5, 0.2013], ["Ni", "2h", 0.5, 0.5, 0.3999], ["Ni", "4i", 0, 0.5, 0.101], ["Ni", "4i", 0, 0.5, 0.3001], ["Sb", "2g", 0, 0, 0.2005], ["Sb", "2g", 0, 0, 0.4001]], "relaxed_in": "r²SCAN", "starting_structure": "a calculated one from the Alexandria database"}, "ground_state": {"method": "r²SCAN", "program": "dft", "energy_above_hull_meV_per_atom": 49}, "notes_on_the_results": {"notes": ["By their coarse meshes of k-points, the list's energies can be several meV off.", "The magnetic order is undecided, since the lowest states are too close to rank with confidence. One of them has no moments, and the values are for another. DFT often gives a metal weak moments that the real one lacks, so this one's may not be real.", "This is the lowest state found from seven collinear starts. The list's distances and energies, per magnetic atom, are from rougher runs with fewer k-points, on the structure relaxed from parallel spins. With the full k-points, and relaxed only where that promised a gain, the best other state lies 0.6 meV per magnetic atom higher. The atoms that count as magnetic here are 53% of the Ni.", "Its states at the Fermi level have no value with spin–orbit coupling, since the ground state and the further runs with it and without it don't all have the same net moment, which may or may not be the coupling's doing."]}}